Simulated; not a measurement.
{"formula": "Zr2Ni2InSb", "space_group": "I-42d", "property": "surface energy and band edges", "of": {"face": "(1 1 2)", "terminations": ["2 Zr, with 2 Ni at 0.88 Å beneath it as cut", "InSb, with 2 Ni at 0.88 Å beneath it as cut"]}, "method": {"name": "r²SCAN on a slab, with HSE06 for the band edges that are marked so", "program": "dft", "known_error": "In our tests on ten faces, ionisation energies were on average 0.4 eV off in HSE06 and 0.8 in r²SCAN, and up to 1.1 and 1.7 too low (MgO), and seven faces' affinities 0.3 and 0.4 eV off on average, and up to 0.9 and 1.2; the surface energy is untested."}, "notes": ["The slab has no spin, so any moment that Ni would take up at the face is left out.", "The band edges given are the crystal's own.", "The surface stress is rough: in our test on one face of a metal, it went from 0.8 to 1.9 N/m with the mesh and the thickness.", "The cut breaks 9.3 Zr–In (3.01 to 3.05 Å), 9.3 Zr–Sb (3.05 to 3.11 Å), 6.2 Zr–Ni (2.64 to 2.65 Å), 3.1 Ni–In (2.68 Å) and 3.1 Ni–Sb (2.61 Å) bonds per nm², for the two new faces together.", "The slab's two sides differ, so its energy and stress are their means, and any pair of numbers is in the order of the terminations.", "The slab is bare and stoichiometric. A learned potential (PET-OMat) chose its cut and starting positions, from which r²SCAN relaxed it, with its middle held. A reconstruction may have been missed.", "The values leave out spin–orbit coupling.", "The remaining notes are on the crystal's structure and ground state.", "In an intermetallic compound, boride, carbide or silicide of a transition metal, the gap in r²SCAN can be too wide as well as too narrow."], "caution": "Some of these results are doubtful; see the notes after them.", "structure": {"cell": {"a": 6.107, "c": 12.239}, "sites": [["Zr", "8c", 0, 0, 0.2459], ["Ni", "8d", 0.2598, 0.25, 0.125], ["In", "4a", 0, 0, 0], ["Sb", "4b", 0, 0, 0.5]], "relaxed_in": "r²SCAN", "starting_structure": "a calculated one from the Open Quantum Materials Database", "slab": {"atoms": 60, "thickness_A": 17.6, "surface_cell": {"a": 7.49, "b": 8.64, "gamma": 90.0}}}, "values": {"mean_surface_energy_J_per_m2": 1.79, "ionisation_energy_eV": [3.5, 4.79], "electron_affinity_eV": [2.9, 4.19], "ionisation_energy_hse06_eV": [3.62, 4.78], "electron_affinity_hse06_eV": [3.05, 4.21], "work_function_eV": [3.27, 4.56], "mean_tensile_surface_stress_averaged_over_directions_N_per_m": 1.1, "outer_atoms_move_out_from_slab_middle_A": [{"Zr": -0.09}, {"Sb": -0.14, "In": -0.16}]}, "ground_state": {"method": "r²SCAN", "program": "dft", "energy_above_hull_meV_per_atom": 0, "magnetic_order": "none"}, "notes_on_the_results": {"notes": ["The slab has next to no gap, because its faces have states of their own or charge passes between them. Moments or a larger reconstruction could open a gap and lower the energy.", "HSE06 was run on a mesh that is coarse for a slab with no gap, so its band edges are less sure."]}, "run_times": {"this_property": ["The learned potential PET-OMat, first guess at the structure, which DFT may not use (12 atoms): 9 s on 4 vCPUs (AMD EPYC).", "The learned potential PET-OMat, screening and relaxations of candidate slabs, 3 runs (at most 128 atoms): from 31 s (1 face) to 3.5 min (12 faces) on 16 vCPUs (AMD EPYC), summing to 4.8 min.", "r²SCAN single point, 21 runs: from 17 s (24 atoms, 20 k-points, cell with vacuum) to 4.2 min (60 atoms, 56 k-points, cell with vacuum) on 16 vCPUs, summing to 35 min.", "r²SCAN single point, 7 runs: from 49 s (24 atoms, 9 k-points, cell with vacuum) to 2.9 min (24 atoms, 105 k-points) on 4 vCPUs (Intel Xeon), summing to 9.9 min.", "r²SCAN relaxation in a fixed cell, 13 runs (cell with vacuum): from 17 s (24 atoms, 16 k-points, 5 steps) to 3.2 min (60 atoms, 25 k-points, 4 steps) on 16 vCPUs, summing to 20 min.", "r²SCAN single point with band energies, 3 runs (cell with vacuum): from 2.7 min (36 atoms, 20 k-points, bands at 20 k-points) to 12 min (60 atoms, 56 k-points, bands at 16 k-points) on 16 vCPUs (Intel Xeon), summing to 20 min.", "r²SCAN single point with band energies (12 atoms, 75 k-points, bands at 1 k-point): 19 s on 4 vCPUs (Intel Xeon).", "HSE06 single point with band energies (12 atoms, 75 k-points, bands at 2 k-points): 80 s on 16 vCPUs (Intel Xeon).", "HSE06 single point, 5 runs (cell with vacuum): from 2.3 min (24 atoms, 9 k-points) to 8.1 min (48 atoms, 6 k-points) on 16 vCPUs (Intel Xeon), summing to 25 min.", "Together these used 29 vCPU-hours.", "These runs were for 5 cuts of its faces together."]}}